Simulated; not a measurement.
{"formula": "La6InSi2", "space_group": "Immm", "property": "orbital make-up of the electronic states", "method": {"name": "r²SCAN, with Löwdin's projections of the states", "program": "our DFT code", "known_error": "In our tests on 61 crystals, our DFT code and VASP agreed within 0.05 eV on a centre and 1 point on a share nine times in ten, but another choice of orbitals often changes a share by 10 to 60% of itself, and typically moves a centre by 0.1 eV, or by 0.3 for an early metal's d and 0.7 for a metal's p."}, "notes": ["Our DFT code projects the states on free atoms' orbitals, made orthogonal by Löwdin's method, and our own script averages over energy, so counts and shares are approximate.", "A shell's centre is the mean energy of the middle 80% of its filled states, over all its element's atoms, and its marks are the means around their 10% and 90% points. Its count includes its share of the bonds, so a formally empty shell has one too.", "Energies are from the Fermi level, and states are counted down to −12 eV, or −17 for La 5d, In 5s, In 5p and Si 3p. A shell may have gaps between its marks, so its centre is a mean and needn't be a level. Weight in a distant band can pull a mark far out, and the centre too.", "Densities of states are of both spins, and are converged to about 5%, except beside narrow peaks and in dips. Those at the Fermi level are averaged over about 0.1 eV, so beside a steep edge they take in its tail.", "The rest of the states lies in shells that aren't named, such as most elements' outer s, or in no orbital, as between the atoms. Most metals' empty p shells aren't projected on, so their neighbours' counts and shares take in part of that weight.", "The d shell of La is wide enough to take in part of the neighbours' states, so its weight in the filled states and at the Fermi level can be too high.", "The f shell of La is empty in the free atom, so its count is mixed in from other states, and its weight in the filled states and at the Fermi level depends much on the projection.", "These states are calculated without spin–orbit coupling, which would split In 5p."], "caution": "The crystal's structure or ground state is in some doubt; see the notes after the results.", "values": {"filled_shells": {"La 5d": {"electrons_per_atom": 2.1, "centre_eV": -1.32, "lower_mark_eV": -4.3, "upper_mark_eV": -0.2}, "La 4f": {"electrons_per_atom": 0.1, "centre_eV": -1.07, "lower_mark_eV": -3.3, "upper_mark_eV": -0.2}, "In 5s": {"electrons_per_atom": 1.2, "centre_eV": -5.23, "lower_mark_eV": -5.5, "upper_mark_eV": -4.2}, "In 5p": {"electrons_per_atom": 2.3, "centre_eV": -1.14, "lower_mark_eV": -2.3, "upper_mark_eV": -0.5}, "Si 3p": {"electrons_per_atom": 2.8, "centre_eV": -2.14, "lower_mark_eV": -4.1, "upper_mark_eV": -0.9}}, "states_at_the_fermi_level_per_eV_per_atom": 0.78, "mean_states_per_eV_per_atom_in_ranges_from_the_fermi_level": {"−1.5 to 0 eV": 0.95, "−0.3 to 0 eV": 0.82, "0 to 0.3 eV": 1.01, "0 to 1.5 eV": 1.28}, "shares_at_the_fermi_level_percent": {"La 5d": 78, "La 4f": 6, "Si 3p": 4, "In 5p": 3, "the rest": 8}, "states_at_the_fermi_level_per_eV_per_atom_of_its_element": {"La 5d": 0.92, "La 4f": 0.074, "In 5s": 0.022, "In 5p": 0.24, "Si 3p": 0.15}}, "structure": {"cell": {"a": 10.066, "b": 10.463, "c": 10.767}, "sites": [["La", "8l", 0, 0.2056, 0.241], ["La", "8m", 0.2931, 0, 0.32], ["La", "8n", 0.2752, 0.1825, 0], ["In", "2a", 0, 0, 0], ["In", "2c", 0.5, 0.5, 0], ["Si", "4g", 0, 0.3784, 0], ["Si", "4j", 0.5, 0, 0.1105]], "relaxed_in": "r²SCAN", "starting_structure": "a calculated one from the Alexandria database"}, "ground_state": {"method": "r²SCAN", "program": "our DFT code", "energy_above_hull_meV_per_atom": 11, "magnetic_order": "ferromagnetic", "kind_of_order_is_decided_in_this_method": false}, "notes_on_the_results": {"notes": ["Within 1.5 eV of the Fermi level the density of states, per eV and atom and averaged over about 0.1 eV, is highest (2.22) at the upper end of that range. Within 1.5 eV of the Fermi level it is lowest (0.76) at −0.05 eV.", "The remaining notes are on the crystal's structure and ground state.", "The magnetic order is undecided, since the lowest states are too close to rank with confidence. DFT often gives a metal weak moments that the real one lacks, so this one's may not be real."]}, "run_times": {"this_property": ["Our DFT code, r²SCAN single point with density of states (18 atoms, 5×5×5 k-mesh, 9×9×9 k-mesh for the density of states, spin-polarised): 4.1 min on 16 vCPUs (AMD EPYC)."]}}